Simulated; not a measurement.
{"formula": "Ca3SiO5", "space_group": "R3m", "property": "shifts of the vibrations at Γ with pressure", "method": {"name": "harmonic modes at Γ, from force constants by perturbation theory in r²SCAN, in cells with 2% less and more volume, with the shape and atoms relaxed", "program": "The DFT code, with our own scripts for the modes and their slopes", "known_error": "In our tests on 14 insulators without moments, half of 62 measured slopes, all under 10 cm⁻¹ per GPa, were met within 0.4, and nine in ten within 1.1."}, "notes": ["A Grüneisen parameter is −d ln ν/d ln V, and a slope is that times the frequency over the bulk modulus, both at zero pressure and 0 K.", "In our tests, two codes' Grüneisen parameters differed by up to 0.15 for lines above 170 cm⁻¹, and mostly by up to 0.4 for those from 90 to 150, and none under 90 was compared. For a line near 90 cm⁻¹ that pressure softens fast, they were −5.9 and −4.4.", "Polar modes are taken at their transverse frequencies.", "The remaining notes are on the crystal's structure and ground state.", "The gap in r²SCAN is typically 20 to 30% too narrow, by our tests."], "values": {"highest_mode_slope_cm-1_per_GPa": 7.2, "highest_mode_gruneisen_parameter": 0.8, "least_gruneisen_parameter_of_modes_from_50_cm-1": -5.5, "modes": [{"frequency_cm-1": 68, "symmetry": "E", "allowed_in": "Raman and infrared", "gruneisen_parameter": -5.5, "slope_cm-1_per_GPa": -3.5, "kinetic_energy_and_motion": "Ca 56%, O 44%"}, {"frequency_cm-1": 86, "symmetry": "A2", "allowed_in": "neither Raman nor infrared", "gruneisen_parameter": -5.0, "slope_cm-1_per_GPa": -4.0, "kinetic_energy_and_motion": "O 51%, Ca 49%"}, {"frequency_cm-1": 92, "symmetry": "A2", "allowed_in": "neither Raman nor infrared", "gruneisen_parameter": -4.6, "slope_cm-1_per_GPa": -3.9, "kinetic_energy_and_motion": "O 51%, Ca 49%"}, {"frequency_cm-1": 120, "symmetry": "E", "allowed_in": "Raman and infrared", "gruneisen_parameter": 0.3, "slope_cm-1_per_GPa": 0.3, "kinetic_energy_and_motion": "Ca 59%, O 40%"}, {"frequency_cm-1": 155, "symmetry": "E", "allowed_in": "Raman and infrared", "gruneisen_parameter": 1.8, "slope_cm-1_per_GPa": 2.5, "kinetic_energy_and_motion": "Ca 68%, O 26%"}, {"frequency_cm-1": 160, "symmetry": "A2", "allowed_in": "neither Raman nor infrared", "gruneisen_parameter": -1.5, "slope_cm-1_per_GPa": -2.3, "kinetic_energy_and_motion": "O 59%, Ca 41%; turns SiO₄ groups"}, {"frequency_cm-1": 165, "symmetry": "E", "allowed_in": "Raman and infrared", "gruneisen_parameter": 0.9, "slope_cm-1_per_GPa": 1.3, "kinetic_energy_and_motion": "Ca 51%, O 39%"}, {"frequency_cm-1": 169, "symmetry": "A1", "allowed_in": "Raman and infrared", "gruneisen_parameter": 3.0, "slope_cm-1_per_GPa": 4.6, "kinetic_energy_and_motion": "O 58%, Si 22%, Ca 20%; shifts SiO₄ groups"}, {"frequency_cm-1": 177, "symmetry": "A1", "allowed_in": "Raman and infrared", "gruneisen_parameter": 1.72, "slope_cm-1_per_GPa": 2.8, "kinetic_energy_and_motion": "O 64%, Si 31%; shifts SiO₄ groups"}, {"frequency_cm-1": 186, "symmetry": "E", "allowed_in": "Raman and infrared", "gruneisen_parameter": 1.13, "slope_cm-1_per_GPa": 1.9, "kinetic_energy_and_motion": "O 50%, Ca 48%"}, {"frequency_cm-1": 196, "symmetry": "E", "allowed_in": "Raman and infrared", "gruneisen_parameter": 1.79, "slope_cm-1_per_GPa": 3.2, "kinetic_energy_and_motion": "Ca 47%, O 35%, Si 18%"}, {"frequency_cm-1": 210, "symmetry": "E", "allowed_in": "Raman and infrared", "gruneisen_parameter": 1.73, "slope_cm-1_per_GPa": 3.4, "kinetic_energy_and_motion": "O 50%, Ca 36%"}, {"frequency_cm-1": 217, "symmetry": "E", "allowed_in": "Raman and infrared", "gruneisen_parameter": 3.24, "slope_cm-1_per_GPa": 6.5, "kinetic_energy_and_motion": "Ca 59%, O 40%"}, {"frequency_cm-1": 223, "symmetry": "A1", "allowed_in": "Raman and infrared", "gruneisen_parameter": 1.93, "slope_cm-1_per_GPa": 4.0, "kinetic_energy_and_motion": "Ca 43%, O 40%, Si 17%"}, {"frequency_cm-1": 227, "symmetry": "E", "allowed_in": "Raman and infrared", "gruneisen_parameter": 2.03, "slope_cm-1_per_GPa": 4.3, "kinetic_energy_and_motion": "Ca 64%, O 34%"}, {"frequency_cm-1": 229, "symmetry": "E", "allowed_in": "Raman and infrared", "gruneisen_parameter": 2.05, "slope_cm-1_per_GPa": 4.3, "kinetic_energy_and_motion": "Ca 67%, O 26%"}, {"frequency_cm-1": 239, "symmetry": "A2", "allowed_in": "neither Raman nor infrared", "gruneisen_parameter": 2.97, "slope_cm-1_per_GPa": 6.6, "kinetic_energy_and_motion": "Ca 57%, O 43%"}, {"frequency_cm-1": 242, "symmetry": "A1", "allowed_in": "Raman and infrared", "gruneisen_parameter": 1.36, "slope_cm-1_per_GPa": 3.0, "kinetic_energy_and_motion": "Ca 82%"}, {"frequency_cm-1": 247, "symmetry": "E", "allowed_in": "Raman and infrared", "gruneisen_parameter": 2.28, "slope_cm-1_per_GPa": 5.2, "kinetic_energy_and_motion": "Ca 64%, O 32%"}, {"frequency_cm-1": 250, "symmetry": "A2", "allowed_in": "neither Raman nor infrared", "gruneisen_parameter": 2.37, "slope_cm-1_per_GPa": 5.5, "kinetic_energy_and_motion": "Ca 55%, O 45%"}, {"frequency_cm-1": 266, "symmetry": "A1", "allowed_in": "Raman and infrared", "gruneisen_parameter": 1.64, "slope_cm-1_per_GPa": 4.0, "kinetic_energy_and_motion": "Ca 89%"}, {"frequency_cm-1": 278, "symmetry": "E", "allowed_in": "Raman and infrared", "gruneisen_parameter": 2.27, "slope_cm-1_per_GPa": 5.9, "kinetic_energy_and_motion": "Ca 65%, O 31%"}, {"frequency_cm-1": 283, "symmetry": "A2", "allowed_in": "neither Raman nor infrared", "gruneisen_parameter": 2.33, "slope_cm-1_per_GPa": 6.1, "kinetic_energy_and_motion": "O 52%, Ca 48%"}, {"frequency_cm-1": 285, "symmetry": "A1", "allowed_in": "Raman and infrared", "gruneisen_parameter": 1.32, "slope_cm-1_per_GPa": 3.5, "kinetic_energy_and_motion": "Ca 85%"}, {"frequency_cm-1": 290, "symmetry": "E", "allowed_in": "Raman and infrared", "gruneisen_parameter": 1.82, "slope_cm-1_per_GPa": 4.9, "kinetic_energy_and_motion": "Ca 70%, O 28%"}, {"frequency_cm-1": 308, "symmetry": "E", "allowed_in": "Raman and infrared", "gruneisen_parameter": 2.05, "slope_cm-1_per_GPa": 5.8, "kinetic_energy_and_motion": "Ca 53%, O 42%"}, {"frequency_cm-1": 329, "symmetry": "A1", "allowed_in": "Raman and infrared", "gruneisen_parameter": 1.63, "slope_cm-1_per_GPa": 5.0, "kinetic_energy_and_motion": "Ca 58%, O 41%"}, {"frequency_cm-1": 337, "symmetry": "E", "allowed_in": "Raman and infrared", "gruneisen_parameter": 1.37, "slope_cm-1_per_GPa": 4.3, "kinetic_energy_and_motion": "O 86%"}, {"frequency_cm-1": 339, "symmetry": "A1", "allowed_in": "Raman and infrared", "gruneisen_parameter": 1.27, "slope_cm-1_per_GPa": 4.0, "kinetic_energy_and_motion": "Ca 91%"}, {"frequency_cm-1": 354, "symmetry": "A1", "allowed_in": "Raman and infrared", "gruneisen_parameter": 1.11, "slope_cm-1_per_GPa": 3.7, "kinetic_energy_and_motion": "Ca 51%, O 48%"}, {"frequency_cm-1": 359, "symmetry": "E", "allowed_in": "Raman and infrared", "gruneisen_parameter": 1.35, "slope_cm-1_per_GPa": 4.5, "kinetic_energy_and_motion": "O 95%"}, {"frequency_cm-1": 374, "symmetry": "E", "allowed_in": "Raman and infrared", "gruneisen_parameter": 1.03, "slope_cm-1_per_GPa": 3.6, "kinetic_energy_and_motion": "O 96%; bends SiO₄ groups"}, {"frequency_cm-1": 390, "symmetry": "E", "allowed_in": "Raman and infrared", "gruneisen_parameter": 0.85, "slope_cm-1_per_GPa": 3.1, "kinetic_energy_and_motion": "O 96%; bends SiO₄ groups"}, {"frequency_cm-1": 406, "symmetry": "E", "allowed_in": "Raman and infrared", "gruneisen_parameter": 0.94, "slope_cm-1_per_GPa": 3.5, "kinetic_energy_and_motion": "O 95%; bends SiO₄ groups"}, {"frequency_cm-1": 431, "symmetry": "A1", "allowed_in": "Raman and infrared", "gruneisen_parameter": 1.14, "slope_cm-1_per_GPa": 4.6, "kinetic_energy_and_motion": "O 89%"}, {"frequency_cm-1": 446, "symmetry": "E", "allowed_in": "Raman and infrared", "gruneisen_parameter": 0.99, "slope_cm-1_per_GPa": 4.1, "kinetic_energy_and_motion": "O 96%"}, {"frequency_cm-1": 485, "symmetry": "A1", "allowed_in": "Raman and infrared", "gruneisen_parameter": 0.68, "slope_cm-1_per_GPa": 3.0, "kinetic_energy_and_motion": "O 84%, Si 15%"}, {"frequency_cm-1": 506, "symmetry": "E", "allowed_in": "Raman and infrared", "gruneisen_parameter": 0.41, "slope_cm-1_per_GPa": 1.9, "kinetic_energy_and_motion": "O 68%, Si 30%; bends SiO₄ groups"}, {"frequency_cm-1": 507, "symmetry": "A1", "allowed_in": "Raman and infrared", "gruneisen_parameter": 0.7, "slope_cm-1_per_GPa": 3.3, "kinetic_energy_and_motion": "O 77%, Si 21%; bends SiO₄ groups"}, {"frequency_cm-1": 529, "symmetry": "A1", "allowed_in": "Raman and infrared", "gruneisen_parameter": 0.45, "slope_cm-1_per_GPa": 2.2, "kinetic_energy_and_motion": "O 78%, Si 16%; bends SiO₄ groups"}, {"frequency_cm-1": 536, "symmetry": "E", "allowed_in": "Raman and infrared", "gruneisen_parameter": 0.47, "slope_cm-1_per_GPa": 2.3, "kinetic_energy_and_motion": "O 72%, Si 24%; bends SiO₄ groups"}, {"frequency_cm-1": 541, "symmetry": "E", "allowed_in": "Raman and infrared", "gruneisen_parameter": 0.45, "slope_cm-1_per_GPa": 2.2, "kinetic_energy_and_motion": "O 71%, Si 25%; bends SiO₄ groups"}, {"frequency_cm-1": 543, "symmetry": "A1", "allowed_in": "Raman and infrared", "gruneisen_parameter": 0.55, "slope_cm-1_per_GPa": 2.8, "kinetic_energy_and_motion": "O 78%, Si 17%; bends SiO₄ groups"}, {"frequency_cm-1": 813, "symmetry": "A1", "allowed_in": "Raman and infrared", "gruneisen_parameter": 0.53, "slope_cm-1_per_GPa": 4.0, "kinetic_energy_and_motion": "O 83%, Si 17%; stretches Si–O"}, {"frequency_cm-1": 824, "symmetry": "A1", "allowed_in": "Raman and infrared", "gruneisen_parameter": 0.58, "slope_cm-1_per_GPa": 4.4, "kinetic_energy_and_motion": "O 90%; stretches Si–O"}, {"frequency_cm-1": 879, "symmetry": "A1", "allowed_in": "Raman and infrared", "gruneisen_parameter": 0.76, "slope_cm-1_per_GPa": 6.2, "kinetic_energy_and_motion": "O 99%; stretches Si–O symmetrically"}, {"frequency_cm-1": 884, "symmetry": "A1", "allowed_in": "Raman and infrared", "gruneisen_parameter": 0.71, "slope_cm-1_per_GPa": 5.8, "kinetic_energy_and_motion": "O 68%, Si 32%; stretches Si–O antisymmetrically"}, {"frequency_cm-1": 906, "symmetry": "A1", "allowed_in": "Raman and infrared", "gruneisen_parameter": 0.7, "slope_cm-1_per_GPa": 5.9, "kinetic_energy_and_motion": "O 67%, Si 33%; stretches Si–O antisymmetrically"}, {"frequency_cm-1": 907, "symmetry": "E", "allowed_in": "Raman and infrared", "gruneisen_parameter": 0.8, "slope_cm-1_per_GPa": 6.7, "kinetic_energy_and_motion": "O 57%, Si 43%; stretches Si–O antisymmetrically"}, {"frequency_cm-1": 921, "symmetry": "E", "allowed_in": "Raman and infrared", "gruneisen_parameter": 0.8, "slope_cm-1_per_GPa": 6.8, "kinetic_energy_and_motion": "O 58%, Si 42%; stretches Si–O antisymmetrically"}, {"frequency_cm-1": 939, "symmetry": "E", "allowed_in": "Raman and infrared", "gruneisen_parameter": 0.83, "slope_cm-1_per_GPa": 7.2, "kinetic_energy_and_motion": "O 59%, Si 41%; stretches Si–O antisymmetrically"}, {"frequency_cm-1": 971, "symmetry": "A1", "allowed_in": "Raman and infrared", "gruneisen_parameter": 0.8, "slope_cm-1_per_GPa": 7.2, "kinetic_energy_and_motion": "O 60%, Si 39%; stretches Si–O antisymmetrically"}], "bulk_modulus_GPa": 108, "percent_change_of_axes_for_1_percent_of_volume": {"a": 0.29, "c": 0.42}}, "structure": {"cell": {"a": 7.118, "c": 25.142}, "sites": [["Ca", "9b", 0.1505, 0.8495, 0], ["Ca", "9b", 0.1663, 0.8337, 0.7769], ["Ca", "9b", 0.1828, 0.8172, 0.5547], ["Si", "3a", 0, 0, 0.2239], ["Si", "3a", 0, 0, 0.4379], ["Si", "3a", 0, 0, 0.6587], ["O", "3a", 0, 0, 0.059], ["O", "3a", 0, 0, 0.1595], ["O", "3a", 0, 0, 0.3721], ["O", "3a", 0, 0, 0.5928], ["O", "3a", 0, 0, 0.8294], ["O", "3a", 0, 0, 0.945], ["O", "9b", 0.1239, 0.8761, 0.6815], ["O", "9b", 0.125, 0.875, 0.4599], ["O", "9b", 0.208, 0.792, 0.9109]], "relaxed_in": "r²SCAN", "starting_structure": "a calculated one from the Materials Project"}, "ground_state": {"method": "r²SCAN", "program": "dft", "energy_above_hull_meV_per_atom": 52, "magnetic_order": "none"}, "notes_on_the_results": {"notes": ["A separate calculation of its harmonic spectrum, by frozen waves, found no imaginary mode at its own wavevectors.", "The remaining notes are on the crystal's structure and ground state.", "Another structure of this formula, one from the Materials Project in space group P-1, lies 36 meV per atom below the crystal."]}, "run_times": {"this_property": ["r²SCAN relaxation in a fixed cell, 5 runs (27 atoms, 128 k-points): from 20 s (2 steps) to 31 s (5 steps) on 16 vCPUs (AMD EPYC), summing to 2.1 min.", "r²SCAN DFPT Γ-point phonons with their ground state, 3 runs (27 atoms, 25 k-points): 50 to 53 s each on 16 vCPUs (AMD EPYC), summing to 2.6 min.", "Together these used 75 vCPU-minutes."]}}